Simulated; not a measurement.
{"formula": "YAsSe", "space_group": "I4/mmm", "property": "plasma frequency and Fermi velocity", "method": {"name": "r²SCAN", "program": "The DFT code and BoltzTraP2 26.3.1", "known_error": "In our tests on 28 metals, its plasma frequencies missed the measured ones by 13% in the median and were mostly too high, most of all in the magnets Fe and FeSn, at 1.7 and 2.6 times the measured."}, "caution": "Some of these results are doubtful; see the notes after them.", "structure": {"cell": {"a": 3.897, "c": 17.649}, "sites": [["Y", "4e", 0, 0, 0.1398], ["As", "4c", 0, 0.5, 0], ["Se", "4e", 0, 0, 0.3122]], "relaxed_in": "r²SCAN", "starting_structure": "a calculated one from the Alexandria database"}, "values": {"plasma_frequency_eV": null, "rms_fermi_velocity_1e5_m_per_s": null, "resistivity_times_mean_free_path_1e-16_ohm_m2": null}, "ground_state": {"method": "r²SCAN", "program": "dft", "energy_above_hull_meV_per_atom": 39, "magnetic_order": "none"}, "notes_on_the_results": {"notes": ["The sums over the Fermi surface are at 300 K, without spin–orbit coupling. The plasma frequency is Drude's, unscreened. All electrons are taken to have one mean free path λ, which isn't calculated. Correlations that make electrons heavier are left out. The figures below failed a check, so they are only a guide, and aren't given as values.", "The plasma frequency is 5.66 eV in the ab plane and 0.69 along c, with a root mean square of 4.64. The root-mean-square velocity is 11.2 × 10⁵ m/s. On their own k-mesh, these sums have 0.15 states per eV and atom at the Fermi level.", "The resistivity times λ is 20.5 × 10⁻¹⁶ Ω m² in the ab plane and 396 along c, with a harmonic mean of 30.0.", "These figures aren't settled: between the two densest k-meshes that were used, the lowest, the middle and the highest plasma frequency differ by 0.05, 0.62 and 0.62 eV, and their root mean square by 11%.", "These figures fail our check of the slopes at some points, where the interpolated ones are about 10% too shallow.", "The remaining notes are on the crystal's structure and ground state.", "The crystal lies 39 meV per atom above another structure of this formula, one from the Materials Project in space group Pnma."]}, "run_times": {"this_property": ["r²SCAN single point with band energies, 2 runs (6 atoms, 400 k-points): 6 s (bands at 65 k-points) and 8 s (bands at 157 k-points) on 4 vCPUs (AMD EPYC).", "r²SCAN single point with band energies, 17 runs (6 atoms, 400 k-points): from 5 s (bands at 320 k-points) to 46 s (bands at 2,970 k-points) on 16 vCPUs, summing to 6.5 min.", "BoltzTraP2, band interpolation and Boltzmann transport, 5 runs (6 atoms, 3 bands): from 5 s (65 irreducible k-points) to 51 s (2,511 irreducible k-points) on 4 vCPUs (AMD EPYC), summing to 79 s.", "BoltzTraP2, band interpolation and Boltzmann transport, 2 runs (6 atoms, 3 bands): 4.1 min (6,981 irreducible k-points) and 18 min (14,850 irreducible k-points) on 32 vCPUs (AMD EPYC).", "Together these used 14 vCPU-hours."]}}